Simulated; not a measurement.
{"formula": "Sr2IrO3", "space_group": "Immm", "property": "magnetic ground state among collinear orders", "method": {"name": "r²SCAN", "program": "dft", "known_error": "On oxides and halides that come out as metals without a U in our tests, it told rightly whether a magnet has a net moment or is an antiferromagnet in 25 of 44, and gave moments to 32 of 38 that have no magnetic order. Its competing phases and elements may have used one too. Put on one zero, their energies agreed within 0.13 meV per atom in nine of ten, but about one magnetic run in fifty ended in another state."}, "notes": ["The values leave out spin–orbit coupling."], "structure": {"cell": {"a": 3.667, "b": 3.825, "c": 12.954}, "sites": [["Sr", "4i", 0, 0, 0.3514], ["Ir", "2a", 0, 0, 0], ["O", "2d", 0.5, 0, 0.5], ["O", "4i", 0, 0, 0.1614]], "relaxed_in": "r²SCAN", "starting_structure": "a calculated one from the Alexandria database"}, "values": {"magnetic_order": "none", "kind_of_order_is_decided_in_this_method": true, "net_moment_μB_per_formula_unit": 0.0}, "ground_state": {"method": "r²SCAN", "program": "dft", "energy_above_hull_meV_per_atom": 97}, "notes_on_the_results": {"notes": ["No lower state came from starting with parallel or opposed spins. The first, coarse run had moments, which died in the relaxation.", "Spin–orbit coupling takes the ground state's density of states at the Fermi level from 0.25 to 0.31 per eV per atom."]}}